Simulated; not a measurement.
{"formula": "Ca3O2(SO4)", "space_group": "Cmc2_1", "property": "relaxed structure and formation energy", "method": {"name": "r²SCAN", "program": "dft", "known_error": "On oxides and halides in our tests, it missed measured formation enthalpies by 0.07 eV per atom and volumes by 1% on average. Its competing phases and elements may have used any of our builds. Put on one zero, their energies agreed within 0.13 meV per atom in nine of ten, but about one magnetic run in fifty ended in another state."}, "notes": ["A learned potential took the relaxation's first steps, and DFT finished it. No distortion of lower symmetry was looked for, except any that an order of spins or orbitals brings, so the crystal may be unstable against one.", "The hull is built from a list of measured and predicted phases of these elements, in the same method. Most of those were relaxed by a learned potential and then loosely by DFT, which in a few left the potential's cell as it was.", "A label such as Ca1 counts that element's sites, in the structure's order.", "The formation energy is relative to fcc Ca, orthorhombic S₈ and O₂ molecules.", "Our list of phases has no other structure of this formula, so none was compared.", "The gap in r²SCAN is typically 20 to 30% too narrow, by our tests."], "structure": {"cell": {"a": 9.112, "b": 11.026, "c": 5.802}, "sites": [["Ca", "4a", 0, 0.0801, 0], ["Ca", "8b", 0.2162, 0.3997, 0.0123], ["S", "4a", 0, 0.3278, 0.5385], ["O", "4a", 0, 0.2912, 0.7887], ["O", "4a", 0, 0.4622, 0.5261], ["O", "8b", 0.1327, 0.28, 0.4233], ["O", "8b", 0.1637, 0.0045, 0.255]], "relaxed_in": "r²SCAN", "before_relaxation": {"source": "a calculated one from the Alexandria database", "space_group": "Cmc2_1", "cell": {"a": 9.251, "b": 11.188, "c": 5.908}, "sites": [["Ca", "4a", 0, 0.0785, 0], ["Ca", "8b", 0.2174, 0.4031, 0.0107], ["S", "4a", 0, 0.3256, 0.5565], ["O", "4a", 0, 0.2927, 0.8067], ["O", "4a", 0, 0.459, 0.5387], ["O", "8b", 0.132, 0.277, 0.4464], ["O", "8b", 0.1626, 0.0036, 0.2555]]}}, "values": {"formation_energy_eV_per_atom": -2.599, "energy_above_hull_meV_per_atom": 124, "cohesive_energy_eV_per_atom": 5.22, "band_gap_eV": 3.43, "gap_is_direct": true, "least_direct_gap_eV": 3.43, "density_g_per_cm3": 2.83, "volume_Å3_per_atom": 14.57, "magnetic_order": "none", "dimensions_of_bonding": 3, "is_polar": true, "nearest_neighbours_Å": {"S–O": 1.48, "Ca–O": 2.13}, "neighbours": {"Ca1": "5 O (4 at 2.26 and 1 at 2.63 Å)", "Ca2": "6 O (2 at 2.13 and 4 at 2.47 to 2.83 Å, the nearest two 86° apart) [CaO₆ octahedron, uneven bonds, angles 73 to 107°]", "S": "4 O (3 at 1.48 and 1 at 1.51 Å)", "O1": "1 S at 1.51 Å and 3 Ca (1 at 2.63 and 2 at 2.65 Å)", "O2": "1 S at 1.48 Å and 2 Ca at 2.49 Å", "O3": "1 S at 1.48 Å and 2 Ca at 2.47 and 2.83 Å", "O4": "4 Ca (2 at 2.13 and 2 at 2.26 Å)"}, "shortest_distances_of_other_pairs_Å": {"Ca–Ca": 3.26}, "lowest_mixture_of_other_formulas": [{"formula": "CaSO4", "space_group": "Cmcm", "share_of_atoms": 0.6, "formation_energy_eV_per_atom": -2.392, "structure_is_from": "the Materials Project"}, {"formula": "CaO", "space_group": "Fm-3m", "share_of_atoms": 0.4, "formation_energy_eV_per_atom": -3.219, "structure_is_from": "the Materials Project"}], "energy_above_that_mixture_meV_per_atom": 124}, "notes_on_the_results": {"notes": ["Through its 5 O, Ca1 shares edges with 4 Ca, and corners with 6 Ca (Ca–O–Ca 100 to 128°) and 1 S. Through its 6 O, Ca2 shares edges with 2 Ca, and corners with 7 Ca (Ca–O–Ca 100 to 128°) and 4 S. Through its 4 O, S shares corners with 9 Ca.", "No moments survive from a start with parallel spins.", "The band gap is direct, at Γ. The valence bands are as high at the zone-boundary point k = (0.5, 0.5, 0), to within 0.01 eV. Here k is in the reciprocal axes of the conventional cell."]}, "run_times": {"relaxation_and_ground_state": ["The learned potential PET-MAD, first guess at the structure, which DFT may not use (20 atoms): 9 s on 4 vCPUs (AMD EPYC).", "r²SCAN single point, 2 runs (20 atoms): 31 s (36 k-points, spin-polarised) and 31 s (128 k-points) on 4 vCPUs (AMD EPYC).", "r²SCAN relaxation (20 atoms, 36 k-points, 6 steps): 12 s on 16 vCPUs (AMD EPYC).", "r²SCAN single point with band energies (20 atoms, 36 k-points, bands at 56 k-points): 15 s on 16 vCPUs (AMD EPYC).", "r²SCAN single point with band energies (20 atoms, 36 k-points, bands at 12 k-points): 20 s on 4 vCPUs (AMD EPYC).", "Together these used 13 vCPU-minutes."]}}